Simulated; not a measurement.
{"formula": "K3CoBr6", "space_group": "P2_1/c", "property": "orbital make-up of the electronic states", "method": {"name": "r²SCAN+U+rVV10 (U = 2.3 eV on Co), with Löwdin's projections of the states", "program": "our DFT code", "known_error": "In our tests on eleven compounds of Cr to Ni, VASP's U, which acts on other orbitals than our DFT code's, gave the d states 1 to 9 points more of the valence edge, in one made the lowest empty state another band's, and moved the d states' centre up by up to 0.4 eV and the anion's p down by up to 0.6 in the five where those were compared, while another choice of orbitals often changes a share by 10 to 60% of itself."}, "notes": ["Our DFT code projects the states on free atoms' orbitals, made orthogonal by Löwdin's method, and our own script averages over energy, so counts and shares are approximate.", "A shell's centre is the mean energy of the middle 80% of its filled states, over all its element's atoms, and its marks are the means around their 10% and 90% points. Its count includes its share of the bonds, so a formally empty shell has one too.", "Energies are from the valence-band top, and states are counted down to −12 eV, or −17 for K 3p and Br 4p. A shell may have gaps between its marks, so its centre is a mean and needn't be a level. Weight in a distant band can pull a mark far out, and the centre too.", "The U lowers the filled states of the shell that it acts on and raises the empty ones, so these figures depend on its size.", "The shares of the highest filled and the lowest empty state are means over any states that are degenerate with them. Those within 0.3 eV can differ, since a flatter band nearby can outweigh that state.", "The rest of the states lies in shells that aren't named, such as most elements' outer s, or in no orbital, as between the atoms. Most metals' empty p shells aren't projected on, so their neighbours' counts and shares take in part of that weight.", "These states are calculated without spin–orbit coupling, which would split Br 4p.", "The remaining notes are on the crystal's structure and ground state.", "In our tests on five chlorides and bromides, the gap in r²SCAN with a U was up to 1.5 eV too narrow.", "r²SCAN+U+rVV10 can choose the wrong magnetic order, or give one to a crystal that really has none."], "caution": "The crystal's structure or ground state is in some doubt; see the notes after the results.", "values": {"filled_shells": {"K 3p": {"electrons_per_atom": 6.0, "centre_eV": -11.84, "lower_mark_eV": -11.9, "upper_mark_eV": -11.7}, "Co 3d": {"electrons_per_atom": 7.1, "centre_eV": -4.52, "lower_mark_eV": -5.9, "upper_mark_eV": -1.7}, "Br 4p": {"electrons_per_atom": 5.6, "centre_eV": -1.1, "lower_mark_eV": -2.7, "upper_mark_eV": -0.2}}, "shares_within_0.3_eV_of_the_valence_band_top_percent": {"Br 4p": 98, "Co 3d": 1, "the rest": 1}, "shares_within_0.3_eV_of_the_conduction_band_bottom_percent": {"Co 3d": 59, "Br 4p": 39, "the rest": 2}, "shares_of_the_highest_filled_state_percent": {"Br 4p": 98, "Co 3d": 1, "the rest": 1}, "shares_of_the_lowest_empty_state_percent": {"Co 3d": 64, "Br 4p": 35, "the rest": 2}}, "structure": {"cell": {"a": 7.284, "b": 8.049, "c": 12.928, "beta": 123.42}, "sites": [["K", "2a", 0, 0, 0], ["K", "4e", 0.2963, 0.0928, 0.7592], ["Co", "2d", 0.5, 0, 0.5], ["Br", "4e", 0.1669, 0.03, 0.2808], ["Br", "4e", 0.2618, 0.6586, 0.0531], ["Br", "4e", 0.405, 0.2219, 0.0587]], "relaxed_in": "r²SCAN+U+rVV10 (U = 2.3 eV on Co)", "starting_structure": "a guess, made by putting other elements into a known structure and scaling its cell"}, "ground_state": {"method": "r²SCAN+U+rVV10", "program": "our DFT code", "energy_above_hull_meV_per_atom": 106, "magnetic_order": "antiferromagnetic", "kind_of_order_is_decided_in_this_method": false}, "notes_on_the_results": {"notes": ["The highest energy at which K 3p holds most of the states is −11.67 eV, and the next band begins 5.70 eV above that.", "The remaining notes are on the crystal's structure and ground state.", "The magnetic order is undecided, since the lowest states are too close to rank with confidence. The spins lie 7.3 Å or more apart and hardly couple, so they would be paramagnetic at all but the lowest temperatures.", "The electrons with a U may settle in several states, and this is the lowest that a search found in this cell."]}, "run_times": {"this_property": ["Our DFT code, r²SCAN+U+rVV10 single point with density of states (40 atoms, 36 k-points, 175-point k-mesh for the density of states, spin-polarised): 10 min on 16 vCPUs (Intel Xeon)."]}}